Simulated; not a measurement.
{"formula": "MnCrNbO6", "space_group": "P4_2nm", "property": "electronic permittivity and Born charges", "method": {"name": "HSE06 perturbation theory, with the ions held, on the structure from r²SCAN+U (U = 1.7 eV on Mn and 1 eV on Cr), in its magnetic order", "program": "dft", "known_error": "In our tests of HSE06 on 15 magnetic insulators, beside four in which it gave no value or didn't finish, the electronic permittivity was typically 6% from the measured one, and no crystal's mean error was much over 10%, except in two compounds of Eu, whose values were 20 and 51% too high."}, "notes": ["The indices and the reflectance, at normal incidence, hold well below the gap and above the vibrations, and the polarisability is by Clausius and Mossotti's relation. A single permittivity is a mean over directions, and the single index and the reflectance follow from the mean electronic permittivity. The principal indices are listed lowest first, and the birefringence is their spread.", "Tensors have x along a and y in the plane of a and b, and a Born tensor is that of the atom at its site's listed position, with a row for each direction of the field. An element's sites are numbered in the structure's order.", "The structure's stability wasn't tested in HSE06.", "The remaining notes are on the crystal's structure and ground state.", "In our tests on oxides, the gap in r²SCAN with a U missed measured ones by 0.5 eV on average, and was about as often too wide as too narrow.", "r²SCAN+U can choose the wrong magnetic order, or give one to a crystal that really has none."], "caution": "Some of these results are doubtful; see the notes after them.", "values": {"electronic_permittivity": 6.44, "refractive_index": 2.54, "principal_refractive_indices": [2.475, 2.475, 2.661], "birefringence": 0.186, "reflectance_below_the_gap": 0.189, "electronic_polarisability_Å3_per_formula_unit": 14.3, "electronic_permittivity_tensor": [[6.13, 0, 0], [0, 6.13, 0], [0, 0, 7.08]], "born_charges_e": [{"site": "Mn", "mean": 5.03, "tensor": [[4.74, -0.92, 0], [-0.92, 4.74, 0], [0, 0, 5.62]]}, {"site": "Cr", "mean": 3.46, "tensor": [[3.29, -1.02, 0], [-1.02, 3.29, 0], [0, 0, 3.8]]}, {"site": "Nb", "mean": 7.8, "tensor": [[7.34, -0.92, 0], [-0.92, 7.34, 0], [0, 0, 8.74]]}, {"site": "O1", "mean": -2.71, "tensor": [[-2.72, -1.68, -0.25], [-1.68, -2.72, -0.25], [-0.35, -0.35, -2.68]]}, {"site": "O2", "mean": -2.73, "tensor": [[-2.26, -1.19, -0.04], [-1.19, -2.26, -0.04], [-0.04, -0.04, -3.68]]}, {"site": "O3", "mean": -2.71, "tensor": [[-2.71, -1.64, 0.67], [-1.64, -2.71, 0.67], [0.35, 0.35, -2.72]]}]}, "structure": {"cell": {"a": 4.575, "c": 8.883}, "sites": [["Mn", "2a", 0, 0, 0], ["Cr", "2a", 0, 0, 0.3325], ["Nb", "2a", 0, 0, 0.6636], ["O", "4c", 0.1903, 0.1903, 0.1621], ["O", "4c", 0.1929, 0.1929, 0.8381], ["O", "4c", 0.2043, 0.2043, 0.5026]], "relaxed_in": "r²SCAN+U (U = 1.7 eV on Mn and 1 eV on Cr)", "starting_structure": "a calculated one from the Alexandria database"}, "ground_state": {"method": "r²SCAN+U", "program": "dft", "energy_above_hull_meV_per_atom": 10, "magnetic_order": "antiferromagnetic"}, "notes_on_the_results": {"notes": ["Where the gap without exact exchange is narrow or closed, as it is here, HSE06's electronic permittivity can be far off."]}, "run_times": {"this_property": ["HSE06 single point (36 atoms, 32 k-points, spin-polarised): 2.7 min on 16 vCPUs (Intel Xeon).", "HSE06 DFPT permittivity and Born charges with their ground state (36 atoms, 32 k-points, further k-points of its own for the field's response, spin-polarised): 13 min on 32 vCPUs (Intel Xeon).", "Together these used 7.9 vCPU-hours."]}}